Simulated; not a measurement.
{"formula": "Cd4ZnSe5", "space_group": "R3m", "property": "point defect", "of": {"defect": "Zn vacancy"}, "method": {"name": "r²SCAN+rVV10 supercell at one k-point, searched from several starting structures in PBEsol, corrected for its size, and set against HSE06's band edges", "program": "VASP 6.6.1, with our DFT code for the band edges and the permittivity, and pydefect 0.10.1 for the correction", "known_error": "This sort of defect wasn't checked systematically, but donors' levels deeper than 0.1 eV were 0.4 eV from measured ones on average, and anion vacancies' 0.6 eV, and localised holes were up to 0.8 eV too deep; formation energies were 0.5 eV off for Schottky and Frenkel pairs, nearly all in halides, and a like calculation of neutral oxygen vacancies was 0.8 eV off."}, "notes": ["Charges from +2 to −2 were calculated, in a supercell of 70 atoms whose images lie 11.2 Å apart. There, at one mean-value k-point, away from Γ, VASP relaxed 27 defect structures with PBEsol, and then, with r²SCAN+rVV10, the best at each charge that the defect held. A relaxation stops, often at its first step in the second functional, once it is predicted to gain under 4 meV more in the first or 8 meV in the second, and that gain is counted. One that runs out of steps may have up to 50 meV left. The size correction (after Kumagai and Oba) uses a static permittivity of 9.7 to 10.1 by axis."], "caution": "Some of these results are doubtful; see the notes after them.", "values": {"host_band_gap_eV": 1.57, "stable_charges": [2, 0, -1, -2], "transition_levels": [{"charges": "+2/0", "above_valence_band_eV": 0.28, "below_conduction_band_eV": 1.29}, {"charges": "0/-1", "above_valence_band_eV": null, "below_conduction_band_eV": null}, {"charges": "-1/-2", "above_valence_band_eV": 0.83, "below_conduction_band_eV": 0.74, "kind": "hole localised at the defect"}], "formation_energy_with_fermi_level_at_valence_band_top_eV": {"+2": 1.26, "+1": 2.22, "0": 1.83, "-1": 2.17, "-2": 3.01}, "formation_energy_with_fermi_level_in_mid_gap_eV": 1.39, "growth_for_these_energies": {"favours_the_defect": "most", "chemical_potentials_from_elements_at_0_K_eV": {"Zn": -1.66}, "in_equilibrium_with": ["the phases into which the crystal would decompose, in its place", "elemental Se", "solid ZnSe from the Materials Project"]}, "opposite_growth": {"chemical_potentials_from_elements_at_0_K_eV": {"Zn": -0.2}, "in_equilibrium_with": ["the phases into which the crystal would decompose, in its place", "elemental Cd", "solid CdSe from the Materials Project", "solid ZnSe from the Materials Project"], "adds_to_formation_energy_eV": 1.45}, "unpaired_electrons": {"+2": 0, "0": 0, "-1": 1, "-2": 0}, "capture_of_a_carrier": {"charge_before": -1, "captures": "electron", "zero_phonon_line_eV": 0.73, "relaxation_energy_eV": 0.44, "mean_phonon_energy_meV": 16, "huang_rhys_factor": 27.6, "classical_barrier_to_nonradiative_capture_eV": 0.05, "emission_peak_if_radiative_eV": null, "emission_width_at_300_K_eV": null}}, "structure": {"cell": {"a": 4.24, "c": 52.336}, "sites": [["Cd", "3a", 0, 0, 0], ["Cd", "3a", 0, 0, 0.1965], ["Cd", "3a", 0, 0, 0.4018], ["Cd", "3a", 0, 0, 0.5983], ["Zn", "3a", 0, 0, 0.7986], ["Se", "3a", 0, 0, 0.0503], ["Se", "3a", 0, 0, 0.2468], ["Se", "3a", 0, 0, 0.4523], ["Se", "3a", 0, 0, 0.6485], ["Se", "3a", 0, 0, 0.8452]], "relaxed_in": "r²SCAN+rVV10", "starting_structure": "a calculated one from the Alexandria database"}, "ground_state": {"method": "r²SCAN+rVV10", "program": "our DFT code", "energy_above_hull_meV_per_atom": 18, "magnetic_order": "none"}, "notes_on_the_results": {"notes": ["Aligned by the mean electrostatic potential, HSE06's valence-band top lies 0.27 eV below r²SCAN+rVV10's, and its conduction-band bottom 0.26 eV above r²SCAN+rVV10's, whose gap is 1.04 eV with the supercell's settings. Unless it is said below, a deep level stays put while those edges move, so its depth changes by that edge's shift.", "The level (+2/0) takes more than one electron at once (negative U), and there the charge +1 lies 0.67 eV higher. The level (0/−1) isn't settled, since if the localised hole comes out too deep, it comes out too near the valence band. The crossing (0/−2) doesn't depend on that, and lies 0.59 eV above the valence-band top. At the level (−1/−2) the hole is localised on a single Se (one with 1 Cd and 2 Zn neighbours). Its energy is taken from the orbital that it empties, in the distorted cell with that orbital filled, since r²SCAN would spread it out, and moves with the valence-band top from r²SCAN to HSE06.", "At a charge of −2, its 4 nearest Se (at first 2.44 to 2.54 Å away) move by up to 0.1 Å outwards and 0.3 Å inwards. At a charge of 0, one Se atom nearby moves 1.0 Å, and then has 1 Se at 2.41 Å, 1 Zn at 2.48 Å and 1 Cd at 2.68 Å, while one other Se atom moves 0.9 Å. At a charge of +2, one Se atom nearby moves 3.2 Å, into the empty site, and then has 3 Se at 2.45 to 2.66 Å. At a charge of −1 the defect has the localised hole. 66% of its orbital is on one Se. The Se's 2 bonds to Zn, of 2.44 Å, lengthen by 0.09 Å, and its bond to Cd, of 2.58 Å, lengthens by 0.08 Å. The Se moves 0.42 Å relative to those neighbours.", "These energies put the crystal 18 meV per atom above its competing phases of other formulas, which is within the functional's error, so it is taken as level with them, which narrows the chemical potentials' range or fixes them.", "At a charge of −1 the defect can capture an electron from the conduction-band bottom, which frees 0.73 eV. The atoms then move, by 5.6 amu^½ Å in mass-weighted distance, and give 0.44 eV to phonons, so the emission peaks at 0.29 eV. Of that relaxation, 0.09 eV is the correction for the cell's size, mostly for the ions' polarisation beyond it. The motion and its forces are only those within the cell. By the forces that set off that motion, the phonons' mean energy is 16 meV, and so the Huang–Rhys factor is 28. That makes the band 0.20 eV wide at half its height in the cold, and 0.36 eV at 300 K. The two states' parabolas cross 0.05 eV up, which is the classical barrier to capture without light. Any error in HSE06's gap passes into these energies. Stiff modes rule the phonons' mean energy, so the Huang–Rhys factor is a lower bound. By these energies so much of what the capture frees goes to phonons that it would hardly give light, so its peak and width are only for information. In our tests in GaN, this method's emission peaks were 0.15 to 0.9 eV too low.", "At a charge of 0 or above, the vacancy's holes can bond the anions around it in many ways. So further starting structures brought those anions together, or moved one towards the empty site. The most promising new structures, if any, were also relaxed in r²SCAN+rVV10, and count where it finds them clearly lower. A still lower one isn't ruled out. That near the valence-band top, and at so high a charge, (+2/0) may not lie in the gap at all, given the error of the correction for the cell's size.", "These numbers aren't settled, and are only for information. Counted from the valence-band top, the runs put the level (0/−1) at 0.34 eV.", "With the Fermi level less than 0.07 eV below the conduction-band bottom its energy is below zero, so it would form until it had pushed the Fermi level back.", "The charge −1 is stable by only 0.25 eV, which is within this method's error, so it may not be stable at all. At a charge of +2 it has in effect become Se on Zn's site beside a vacancy of Se. No barrier to that change was calculated, so a plain vacancy may persist, with other levels. Only the nearest neighbours are listed, so longer bonds may be left out.", "The remaining notes are on the crystal's structure and ground state.", "At its size, the gap in r²SCAN+rVV10 is typically 20 to 40% too narrow, by our tests, and can be under half the real one."]}, "run_times": {"this_property": ["Our DFT code, r²SCAN single point, 2 runs (10 atoms): 15 s (49 k-points) and 31 s (169 k-points) on 4 vCPUs (AMD EPYC).", "Our DFT code, r²SCAN single point with band energies, 2 runs (10 atoms, 49 k-points): 15 s (bands at 3 k-points) and 25 s (bands at 28 k-points) on 4 vCPUs (AMD EPYC).", "Our DFT code, HSE06 single point (10 atoms, 64 k-points): 83 s on 16 vCPUs (Intel Xeon).", "Our DFT code, r²SCAN single point with band energies (10 atoms, 100 k-points, bands at 4 k-points): 15 s on 4 vCPUs (Intel Xeon 6975P-C).", "Our DFT code, r²SCAN DFPT Γ-point phonons, permittivity and Born charges with their ground state (10 atoms, 100 k-points, 200-point k-mesh for the density and further k-points of its own for the field's response): 6.9 min on 4 vCPUs (Intel Xeon Platinum 8488C).", "pydefect, finite-size charge corrections, 31 runs: 2 to 4 s each on 4 vCPUs, summing to 70 s.", "Its runs, timed or not, include those on the perfect crystal, and any on an element, but not those behind its hull of competing phases."]}}